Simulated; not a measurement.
{"formula": "Sr5Fe5O14", "space_group": "Pmmm", "property": "band gap", "method": {"name": "HSE06, without phonons or spin–orbit coupling", "program": "dft", "known_error": "In our tests HSE06 left no gap in two magnets that are measured to have one of about 1 eV or more."}, "notes": ["The calculation keeps the crystal's symmetry, so it could miss a gap that needs orbitals or charges to order, or atoms to pair.", "The remaining notes are on the crystal's structure and ground state.", "r²SCAN+U can choose the wrong magnetic order, or give one to a crystal that really has none."], "caution": "The crystal's structure or ground state is in some doubt; see the notes after the results.", "values": {"band_gap_eV": 0.0, "sizes_of_the_largest_moments_within_atomic_spheres_μB": {"Fe": 3.68, "O": 0.13}}, "structure": {"cell": {"a": 3.816, "b": 7.755, "c": 19.467}, "sites": [["Sr", "2m", 0, 0.2344, 0], ["Sr", "4u", 0, 0.2447, 0.2008], ["Sr", "4u", 0, 0.2566, 0.3979], ["Fe", "1d", 0.5, 0, 0.5], ["Fe", "1h", 0.5, 0.5, 0.5], ["Fe", "2s", 0.5, 0, 0.1003], ["Fe", "2s", 0.5, 0, 0.3008], ["Fe", "2t", 0.5, 0.5, 0.104], ["Fe", "2t", 0.5, 0.5, 0.2996], ["O", "1b", 0.5, 0, 0], ["O", "1g", 0, 0.5, 0.5], ["O", "2p", 0.5, 0.2372, 0.5], ["O", "2q", 0, 0, 0.0998], ["O", "2q", 0, 0, 0.3014], ["O", "2r", 0, 0.5, 0.0832], ["O", "2r", 0, 0.5, 0.3007], ["O", "2s", 0.5, 0, 0.198], ["O", "2s", 0.5, 0, 0.4055], ["O", "2t", 0.5, 0.5, 0.1999], ["O", "2t", 0.5, 0.5, 0.4018], ["O", "4v", 0.5, 0.2507, 0.3003], ["O", "4v", 0.5, 0.2592, 0.0939]], "relaxed_in": "r²SCAN+U (U = 2.5 eV on Fe)", "starting_structure": "a calculated one from the Materials Project"}, "ground_state": {"method": "r²SCAN+U", "program": "dft", "energy_above_hull_meV_per_atom": 20, "band_gap_eV": 0.0, "magnetic_order": "ferrimagnetic"}, "notes_on_the_results": {"notes": ["Neither spin has a gap at the Fermi level in HSE06.", "The remaining notes are on the crystal's structure and ground state.", "The crystal comes out as a metal with its U, which suits insulators: a U favours moments, and an order of charges or orbitals that would open a gap can be missed."]}, "run_times": {"this_property": ["HSE06 single point with band energies, 2 runs (48 atoms, 24 k-points, bands at 8 k-points, spin-polarised): 1.9 min each on 32 vCPUs (AMD EPYC).", "PBEsol+U single point, 2 runs (48 atoms, 8 k-points, spin-polarised): 20 to 26 s each on 4 vCPUs (Intel Xeon).", "PBEsol+U search for the lowest filling of the orbitals (48 atoms, 8 k-points, spin-polarised, light settings): 56 s on 4 vCPUs (Intel Xeon).", "Together these used 2.2 vCPU-hours."]}}